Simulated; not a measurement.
{"material": "amorphous SiO₂/largely crystalline HfO₂ with an oxide layer of 75% Sr and 25% Ba", "family": "dipole layers between amorphous silica and largely crystalline hafnia", "design": {"dopant": "Ba", "codopant": "Sr", "share": 75}, "added_cations_1e14_per_cm2": {"Ba": 1.81, "Sr": 5.44}, "method": "Learned potentials made this structure. NEP89 quenched the two films, and PET-MAD relaxed them, and then, with every mass set to 25 u, melted the middle of the stack at 5000 K, held it at 3200 K for 4.5 ps, cooled it to 1400 K in 9 ps and then to 100 K, and relaxed it. r²SCAN at 500 eV (PAW, Γ point, dipole correction) then relaxed it for up to 12 steps, towards 0.12 eV/Å. Atoms tagged 0 stayed where the potentials put them, and those tagged 2 moved as one body. The undoped stacks' and crystalline oxides' values were calculated beforehand in the DFT code, with the same PAW files. A threshold shift is the vacuum step of a blank, which is the same stack with a layer of HfO₂, less this stack's.", "check_against_measurements": "This method missed its check: for six elements, differences between mean shifts were 0.32 V off, where 0.25 was allowed and predicting no change gives 0.44. That supports a large change's direction, and not its size. The other quantities are unchecked. No measured shift was compared for Ba. Measured with Sr alone, in other stacks: the most negative of five caps of unknown dose (Kirsch et al., Applied Physics Letters, 2008), whose shifts were 0.25 to 0.6 V in size (Sivasubramani et al., VLSI Symposium 2007).", "limits": "There is no silicon channel, gate metal or fixed charge, and the layer was put at the interface by hand. The potentials have no explicit long-range electrostatics. PET-MAD's energies favour large dipoles more than r²SCAN's do, so it probably exaggerates differences between layers. The slab's free faces can set its gap. The melt's height is fixed by an assumed volume for each oxide, which the added thickness mostly repeats.", "note": "This is one small glass. Its step scatters from glass to glass by 0.6 to 1.2 V, depending on the layer, so only the mean of many is a prediction. A state's shares are as the DFT code divides it among the atoms, and another division would give other shares.", "zero_of_the_shifts": "The blank only adds HfO₂ to HfO₂, which should shift nothing, yet its vacuum step lies 0.26 ± 0.05 V from that of the stack with no layer, for an unknown cause. So the zero of these shifts is unsure by about that much, and those from the blank were mostly more negative than the measured ones.", "threshold_shift_of_all_cells_V": {"mean": -1.08, "standard_error": 0.088, "cells": 127, "mean_from_the_stack_with_no_layer": -0.823}, "r2SCAN": {"vacuum_step_hafnia_less_silica_eV": -1.088, "slab_gap_eV": 3.404, "highest_filled_state_shares": {"Si": 0.03, "O": 0.95, "Hf": 0.0, "Ba": 0.01, "Sr": 0.01}, "lowest_empty_state_shares": {"Si": 0.0, "O": 0.39, "Hf": 0.61, "Ba": 0.0, "Sr": 0.0}, "threshold_shift_V": 0.127, "largest_force_left_eV_per_angstrom": 0.28, "dopants": {"Ba": {"effective_coordination_number": 5.06, "oxygen_bond_angstrom": 2.636, "share_of_its_oxygens_on_Si": 0.73, "share_of_its_oxygens_on_Hf": 0.36}, "Sr": {"effective_coordination_number": 5.14, "oxygen_bond_angstrom": 2.533, "share_of_its_oxygens_on_Si": 0.88, "share_of_its_oxygens_on_Hf": 0.21}}, "Si_O_Si_bridges": 39, "oxygens_on_one_Si": 18, "O_O_bonds": 0}, "structure_from_the_learned_potentials": {"cell_angstrom": [10.5, 10.5, 29.0], "elements": "Si O Si O O Si Si O Si O O O O Si O Si O O O O Si O Si O O Si Si Si O O O O Si O O Si O O O Si O O O Si O Si O O O O O O O Si Si O O O O O O O Si Si Si O Si O O Si O O Hf Hf Hf Hf Hf O O O Hf Hf O Hf Hf O O O O O O Hf O O O O O O Hf Hf O Hf O O O O O O Hf O O O Hf O Hf O Hf Hf O O O O O Hf O Hf O O O O O Hf Hf O Hf Hf O O O O O O O O Ba Sr O O Sr Sr Sr Ba O O O Sr O O O Sr", "tags": "1111001010010000000001011110000101010010101000101011001100011111111100112221222221112211211212121111121211121212221211212212121212211221211121221111111111111111", "positions_angstrom": [[7.944, 5.177, 8.788], [4.14, 9.187, 17.768], [2.599, 2.269, 10.451], [9.289, 2.53, 17.678], [0.617, 8.298, 5.763], [5.634, 7.336, 8.444], [7.44, 4.429, 11.667], [6.863, 6.361, 8.893], [8.569, 2.512, 16.176], [8.092, 10.269, 7.839], [0.619, 5.64, 5.899], [5.112, 7.829, 9.919], [3.835, 1.949, 5.273], [0.667, 4.243, 6.729], [4.625, 6.351, 7.618], [8.202, 0.136, 6.245], [4.425, 3.103, 7.514], [7.179, 9.641, 5.433], [0.771, 4.534, 8.327], [8.822, 2.155, 8.474], [4.677, 1.736, 8.353], [8.106, 4.379, 10.16], [8.435, 2.931, 7.107], [2.131, 9.234, 10.036], [8.545, 3.662, 12.672], [5.141, 8.187, 11.601], [3.609, 9.465, 16.21], [1.352, 7.004, 6.359], [7.817, 1.752, 6.122], [5.42, 7.312, 5.271], [9.778, 3.491, 6.407], [10.278, 9.969, 10.559], [3.579, 0.453, 5.916], [7.466, 1.319, 13.419], [2.006, 3.444, 6.296], [2.411, 9.167, 11.638], [9.753, 10.49, 5.764], [1.272, 7.04, 7.992], [4.001, 9.406, 11.801], [5.799, 8.831, 5.838], [4.669, 9.151, 15.082], [2.869, 7.014, 5.81], [2.92, 2.095, 12.021], [7.788, 0.97, 8.888], [6.238, 1.427, 8.677], [0.658, 9.84, 6.261], [9.309, 6.097, 8.625], [2.009, 0.063, 5.706], [0.722, 6.262, 10.483], [0.725, 9.852, 7.87], [7.821, 0.506, 10.394], [9.491, 9.523, 13.166], [3.978, 0.544, 7.494], [3.627, 3.347, 6.118], [1.057, 6.362, 12.113], [1.471, 1.273, 9.712], [5.976, 8.555, 7.431], [4.214, 4.76, 5.52], [7.401, 4.099, 7.63], [2.022, 5.239, 12.754], [10.203, 6.65, 12.889], [4.045, 1.693, 9.816], [8.775, 2.173, 13.278], [0.431, 5.981, 8.929], [10.364, 10.432, 12.174], [6.055, 3.633, 11.646], [1.006, 10.254, 9.444], [10.076, 1.516, 12.501], [4.566, 9.791, 5.355], [4.319, 6.324, 6.015], [2.464, 3.769, 10.03], [4.665, 6.903, 12.41], [6.828, 4.398, 22.197], [9.415, 2.644, 23.295], [4.164, 9.647, 23.288], [2.48, 4.487, 17.777], [9.417, 9.644, 23.293], [8.268, 0.898, 23.721], [5.418, 6.145, 21.712], [2.697, 6.147, 21.908], [1.581, 4.398, 22.199], [5.343, 6.33, 19.611], [1.282, 4.389, 19.972], [0.01, 2.686, 19.534], [9.414, 6.143, 23.295], [5.459, 4.4, 23.672], [8.406, 8.057, 16.006], [3.818, 3.028, 18.444], [0.208, 7.9, 23.661], [4.048, 7.957, 19.907], [1.28, 6.231, 18.007], [1.581, 7.898, 22.192], [9.123, 6.012, 17.898], [8.267, 4.398, 23.723], [2.012, 7.723, 12.254], [0.208, 4.393, 23.669], [1.328, 7.846, 20.056], [9.184, 4.293, 19.727], [2.599, 7.805, 18.433], [2.578, 1.075, 18.284], [1.371, 1.028, 20.023], [6.83, 7.892, 22.193], [1.344, 2.653, 17.919], [2.694, 2.65, 21.912], [6.594, 0.784, 20.059], [4.134, 0.751, 19.528], [3.8, 5.969, 18.36], [0.17, 2.64, 21.713], [5.338, 2.486, 19.614], [7.949, 6.143, 21.901], [6.613, 7.899, 20.046], [5.415, 2.656, 21.712], [6.831, 0.897, 22.194], [2.694, 9.648, 21.9], [0.007, 9.66, 19.584], [5.457, 0.899, 23.66], [7.924, 0.765, 18.335], [5.319, 9.549, 19.539], [8.268, 7.89, 23.721], [6.78, 2.571, 18.286], [7.943, 2.649, 21.907], [3.018, 7.901, 23.718], [9.349, 0.939, 19.784], [4.165, 2.649, 23.298], [1.535, 9.699, 18.261], [1.578, 0.897, 22.194], [6.258, 4.444, 19.956], [3.018, 0.896, 23.719], [2.42, 8.276, 16.195], [0.166, 9.648, 21.708], [5.458, 7.898, 23.664], [8.071, 7.885, 17.955], [7.756, 4.491, 18.257], [3.017, 4.401, 23.729], [4.166, 6.148, 23.297], [10.429, 6.087, 19.532], [5.417, 9.643, 21.705], [6.764, 9.578, 18.081], [7.834, 1.069, 16.253], [6.636, 6.236, 18.033], [0.173, 6.143, 21.714], [7.428, 5.95, 12.168], [0.208, 0.892, 23.667], [7.94, 9.645, 21.911], [8.484, 5.834, 14.505], [0.037, 9.264, 15.707], [9.366, 7.902, 19.597], [2.936, 0.475, 16.322], [8.536, 7.985, 11.254], [4.116, 4.955, 11.082], [3.353, 6.699, 14.413], [1.78, 2.88, 14.002], [2.7, 4.605, 15.892], [1.483, 10.221, 12.49], [7.797, 3.944, 16.234], [5.812, 1.122, 11.56], [6.48, 8.904, 12.107], [9.49, 2.513, 14.804], [9.345, 9.743, 17.87], [7.015, 9.73, 14.539]]}, "structure_after_r2SCAN": {"cell_angstrom": [10.5, 10.5, 29.0], "elements": "Si O Si O O Si Si O Si O O O O Si O Si O O O O Si O Si O O Si Si Si O O O O Si O O Si O O O Si O O O Si O Si O O O O O O O Si Si O O O O O O O Si Si Si O Si O O Si O O Hf Hf Hf Hf Hf O O O Hf Hf O Hf Hf O O O O O O Hf O O O O O O Hf Hf O Hf O O O O O O Hf O O O Hf O Hf O Hf Hf O O O O O Hf O Hf O O O O O Hf Hf O Hf Hf O O O O O O O O Ba Sr O O Sr Sr Sr Ba O O O Sr O O O Sr", "tags": "1111001010010000000001011110000101010010101000101011001100011111111100112221222221112211211212121111121211121212221211212212121212211221211121221111111111111111", "positions_angstrom": [[7.968, 5.207, 8.718], [4.03, 8.665, 17.31], [2.548, 2.109, 10.533], [9.086, 2.242, 17.29], [0.617, 8.298, 5.763], [5.634, 7.336, 8.444], [7.433, 4.329, 11.57], [6.863, 6.361, 8.893], [8.382, 2.137, 15.79], [8.092, 10.269, 7.839], [0.619, 5.64, 5.899], [4.992, 7.786, 9.841], [3.835, 1.949, 5.273], [0.667, 4.243, 6.729], [4.625, 6.351, 7.618], [8.202, 0.136, 6.245], [4.425, 3.103, 7.514], [7.179, 9.641, 5.433], [0.771, 4.534, 8.327], [8.822, 2.155, 8.474], [4.677, 1.736, 8.353], [8.217, 4.513, 10.122], [8.435, 2.931, 7.107], [2.187, 9.239, 9.998], [8.517, 3.416, 12.421], [5.096, 8.015, 11.53], [3.516, 8.989, 15.764], [1.352, 7.004, 6.359], [7.817, 1.752, 6.122], [5.42, 7.312, 5.271], [9.778, 3.491, 6.407], [10.25, 9.787, 10.406], [3.579, 0.453, 5.916], [7.364, 1.136, 13.228], [2.006, 3.444, 6.296], [2.408, 9.009, 11.59], [9.753, 10.49, 5.764], [1.272, 7.04, 7.992], [3.988, 9.231, 11.829], [5.799, 8.831, 5.838], [4.613, 8.658, 14.679], [2.869, 7.014, 5.81], [2.923, 1.531, 11.975], [7.788, 0.97, 8.888], [6.238, 1.427, 8.677], [0.658, 9.84, 6.261], [9.294, 6.125, 8.415], [2.009, 0.063, 5.706], [0.475, 6.199, 10.474], [0.725, 9.852, 7.87], [7.835, 0.547, 10.399], [9.258, 9.4, 12.933], [3.978, 0.544, 7.494], [3.627, 3.347, 6.118], [0.997, 6.29, 12.076], [1.433, 1.228, 9.666], [5.976, 8.555, 7.431], [4.214, 4.76, 5.52], [7.401, 4.099, 7.63], [1.72, 5.076, 12.814], [10.26, 6.891, 12.913], [4.019, 1.804, 9.782], [8.702, 1.923, 13.0], [0.37, 5.988, 8.885], [10.251, 10.22, 12.001], [6.025, 3.607, 11.345], [1.017, 10.199, 9.414], [10.04, 1.309, 12.26], [4.566, 9.791, 5.355], [4.319, 6.324, 6.015], [2.305, 3.654, 10.413], [4.702, 6.607, 12.151], [6.656, 3.936, 21.708], [9.243, 2.183, 22.806], [3.992, 9.185, 22.799], [2.323, 4.025, 17.384], [9.245, 9.183, 22.804], [8.096, 0.436, 23.232], [5.246, 5.684, 21.223], [2.525, 5.685, 21.419], [1.409, 3.936, 21.71], [5.19, 5.88, 19.128], [1.139, 3.932, 19.486], [-0.157, 2.245, 19.059], [9.242, 5.682, 22.806], [5.287, 3.939, 23.182], [8.302, 7.591, 15.553], [3.628, 2.556, 18.028], [0.036, 7.438, 23.172], [3.89, 7.497, 19.452], [1.111, 5.776, 17.512], [1.409, 7.436, 21.702], [8.962, 5.529, 17.398], [8.095, 3.936, 23.234], [2.146, 7.465, 11.978], [0.036, 3.931, 23.18], [1.165, 7.376, 19.574], [9.027, 3.874, 19.313], [2.453, 7.338, 17.963], [2.423, 0.632, 17.802], [1.216, 0.584, 19.538], [6.658, 7.431, 21.704], [1.161, 2.188, 17.41], [2.522, 2.188, 21.422], [6.435, 0.307, 19.587], [3.988, 0.273, 19.018], [3.638, 5.506, 17.925], [-0.002, 2.178, 21.224], [5.169, 2.008, 19.14], [7.777, 5.682, 21.412], [6.462, 7.448, 19.565], [5.243, 2.194, 21.223], [6.659, 0.436, 21.704], [2.522, 9.187, 21.411], [-0.128, 9.205, 19.085], [5.285, 0.437, 23.171], [7.773, 0.289, 17.896], [5.163, 9.077, 19.049], [8.096, 7.429, 23.232], [6.602, 2.094, 17.83], [7.771, 2.188, 21.418], [2.846, 7.44, 23.229], [9.205, 0.504, 19.317], [3.993, 2.187, 22.809], [1.427, 9.238, 17.811], [1.406, 0.436, 21.705], [6.098, 3.984, 19.48], [2.846, 0.434, 23.23], [2.336, 7.795, 15.734], [-0.006, 9.187, 21.218], [5.286, 7.436, 23.175], [7.929, 7.439, 17.478], [7.582, 4.026, 17.835], [2.845, 3.939, 23.239], [3.994, 5.686, 22.808], [10.264, 5.637, 19.046], [5.245, 9.182, 21.216], [6.613, 9.124, 17.579], [7.741, 0.664, 15.863], [6.475, 5.796, 17.556], [0.001, 5.681, 21.225], [7.498, 5.747, 12.302], [0.036, 0.431, 23.178], [7.768, 9.183, 21.422], [8.851, 5.316, 14.431], [0.022, 8.596, 14.927], [9.217, 7.431, 19.111], [2.868, 0.004, 15.884], [8.514, 7.679, 11.218], [4.208, 4.947, 10.474], [3.524, 6.157, 14.199], [1.686, 2.568, 13.791], [2.667, 4.143, 15.534], [1.307, 9.844, 12.494], [7.515, 3.508, 15.808], [5.712, 0.99, 11.483], [6.471, 8.709, 11.921], [9.418, 2.245, 14.522], [9.184, 9.289, 17.43], [6.94, 9.385, 14.287]]}, "run_times": ["melt and quench of 2 cells with the learned potential PET-MAD, 64 runs (160 atoms): 2,636 to 7,212 s each on 4 vCPUs (AMD EPYC, Intel Xeon).", "r²SCAN relaxation, 127 runs (160 atoms): 93 to 1,221 s each on 16 vCPUs (AMD EPYC, Intel Xeon).", "HSE06 single point, 4 runs (160 atoms): 686 to 1,504 s each on 16 vCPUs (AMD EPYC, Intel Xeon)."]}